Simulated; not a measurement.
{"formula": "Sc6Ga3Al", "space_group": "P2_1/m", "property": "relaxed structure and formation energy", "method": {"name": "r²SCAN", "program": "dft", "known_error": "On alloys and other crystals with few anions or none in our tests, it missed measured formation enthalpies by 0.05 eV per atom and volumes by 1.5% on average. Its competing phases and elements may have used any of our builds. Put on one zero, their energies agreed within 0.13 meV per atom in nine of ten, but about one magnetic run in fifty ended in another state."}, "notes": ["A learned potential took the relaxation's first steps, and DFT finished it. No distortion of lower symmetry was looked for, except any that an order of spins or orbitals brings, so the crystal may be unstable against one.", "The hull is built from a list of measured and predicted phases of these elements, in the same method. Most of those were relaxed by a learned potential and then loosely by DFT, which in a few left the potential's cell as it was.", "In our tests the cohesive energies of 22 transition metals missed by 0.4 eV per atom on average, and a compound carries its elements' errors in proportion.", "The states at the Fermi level are averaged over about 0.1 eV.", "A label such as Sc1 counts that element's sites, in the structure's order.", "The formation energy is relative to hcp Sc (ferromagnetic in r²SCAN, unlike the real metal; the moments lower that metal by about 40 meV per Sc atom), α-Ga and fcc Al.", "Our list of phases has no other structure of this formula, so none was compared."], "caution": "Some of these results are doubtful; see the notes after them.", "values": {"formation_energy_eV_per_atom": -0.5, "energy_above_hull_meV_per_atom": 87, "cohesive_energy_eV_per_atom": 4.13, "band_gap_eV": 0.0, "states_at_fermi_level_per_eV_per_atom": 0.62, "unenhanced_sommerfeld_coefficient_mJ_per_K2_per_mol_of_atoms": 1.46, "density_g_per_cm3": 4.21, "volume_Å3_per_atom": 19.94, "magnetic_order": "antiferromagnetic", "kind_of_order_is_decided_in_this_method": false, "net_moment_μB_per_formula_unit": 0.0, "dimensions_of_bonding": 3, "is_polar": false, "nearest_neighbours_Å": {"Sc–Ga": 2.76, "Sc–Al": 2.82, "Sc–Sc": 2.97}, "neighbours": {"Sc1": "7 Ga at 2.84 to 3.33 Å and 7 Sc at 3.14 to 3.66 Å", "Sc2": "4 Ga (1 at 2.83, 1 at 2.96 and 2 at 3.03 Å), 3 Al (2 at 2.96 and 1 at 3.01 Å) and 7 Sc at 3.25 to 3.58 Å", "Sc3": "8 Sc at 2.97 to 3.25 Å, 4 Ga (2 at 3.02, 1 at 3.15 and 1 at 3.46 Å) and 2 Al at 3.45 Å", "Sc4": "4 Ga (1 at 2.76, 2 at 2.82 and 1 at 3.11 Å), 1 Al at 2.82 Å and 6 Sc at 2.97 to 3.20 Å", "Sc5": "4 Ga (1 at 2.94, 2 at 2.96 and 1 at 3.37 Å), 3 Al (2 at 2.98 and 1 at 3.00 Å) and 7 Sc at 3.14 to 3.58 Å", "Sc6": "5 Ga (2 at 2.79, 1 at 2.87 and 2 at 2.90 Å), 1 Al at 2.85 Å and 7 Sc at 3.12 to 3.66 Å", "Ga1": "8 Sc at 2.76 to 2.99 Å and 2 Ga at 3.21 Å", "Ga2": "11 Sc at 2.82 to 3.37 Å", "Ga3": "9 Sc (8 at 2.79 to 3.03 and 1 at 3.46 Å) and 4 Ga (2 at 3.21 and 2 at 3.48 Å)", "Al": "10 Sc (8 at 2.82 to 3.01 and 2 at 3.45 Å)"}, "shortest_distances_of_other_pairs_Å": {"Al–Al": 3.48, "Ga–Al": 3.59}, "lowest_mixture_of_other_formulas": [{"formula": "Sc3Ga2", "space_group": "I4/mcm", "share_of_atoms": 0.75, "formation_energy_eV_per_atom": -0.643, "structure_is_from": "the Materials Project"}, {"formula": "Sc2Al", "space_group": "P6_3/mmc", "share_of_atoms": 0.15, "formation_energy_eV_per_atom": -0.376, "structure_is_from": "the Materials Project"}, {"formula": "ScAl", "space_group": "Pbam", "share_of_atoms": 0.1, "formation_energy_eV_per_atom": -0.479, "structure_is_from": "OQMD"}], "energy_above_that_mixture_meV_per_atom": 87}, "structure": {"cell": {"a": 8.498, "b": 4.731, "c": 10.336, "beta": 106.29}, "sites": [["Sc", "2e", 0.0416, 0.25, 0.4094], ["Sc", "2e", 0.2492, 0.25, 0.9942], ["Sc", "2e", 0.3698, 0.25, 0.3213], ["Sc", "2e", 0.394, 0.25, 0.614], ["Sc", "2e", 0.6664, 0.25, 0.1966], ["Sc", "2e", 0.8499, 0.25, 0.8224], ["Ga", "2e", 0.1221, 0.25, 0.7097], ["Ga", "2e", 0.7187, 0.25, 0.5317], ["Ga", "2e", 0.9713, 0.25, 0.1146], ["Al", "2e", 0.549, 0.25, 0.8941]], "relaxed_in": "r²SCAN", "before_relaxation": {"source": "a calculated one from the Alexandria database", "space_group": "P2_1/m", "cell": {"a": 8.448, "b": 4.779, "c": 10.412, "beta": 107.23}, "sites": [["Sc", "2e", 0.0399, 0.25, 0.4105], ["Sc", "2e", 0.2497, 0.25, 0.9975], ["Sc", "2e", 0.3663, 0.25, 0.3245], ["Sc", "2e", 0.3973, 0.25, 0.6162], ["Sc", "2e", 0.6652, 0.25, 0.1962], ["Sc", "2e", 0.8475, 0.25, 0.8231], ["Ga", "2e", 0.1231, 0.25, 0.7108], ["Ga", "2e", 0.7201, 0.25, 0.5291], ["Ga", "2e", 0.9712, 0.25, 0.1162], ["Al", "2e", 0.5468, 0.25, 0.8968]]}}, "notes_on_the_results": {"notes": ["The magnetic order is undecided, since the lowest states are too close to rank with confidence. DFT often gives a metal weak moments that the real one lacks, so this one's may not be real."]}, "run_times": {"relaxation_and_ground_state": ["The learned potential PET-MAD, first guess at the structure, which DFT may not use (20 atoms): 15 s on 4 vCPUs (AMD EPYC).", "r²SCAN single point (20 atoms, 24 k-points, spin-polarised): 50 s on 4 vCPUs (Intel Xeon).", "r²SCAN single point, 35 runs: from 9 s (20 atoms, 84 k-points, light settings) to 3.3 min (40 atoms, 42 k-points, spin-polarised, light settings) on 16 vCPUs, summing to 33 min.", "r²SCAN relaxation, 2 runs (spin-polarised): 43 s (20 atoms, 96 k-points, 7 steps) and 5.8 min (40 atoms, 120 k-points, 5 steps) on 16 vCPUs.", "r²SCAN single point, 17 runs (spin-polarised, light settings): from 73 s to 14 min (both of those: 40 atoms, 48 k-points) on 16 vCPUs, summing to 90 min.", "r²SCAN single point with band energies (40 atoms, 120 k-points, bands at 107 k-points, spin-polarised): 4.5 min on 16 vCPUs (Intel Xeon).", "Together these used 36 vCPU-hours."]}}